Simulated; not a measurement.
{"formula": "Th2Al", "space_group": "I4/mcm", "property": "plasma frequency and Fermi velocity", "method": {"name": "r²SCAN", "program": "The DFT code and BoltzTraP2 26.3.1", "known_error": "In our tests on 28 metals, its plasma frequencies missed the measured ones by 13% in the median and were mostly too high, most of all in the magnets Fe and FeSn, at 1.7 and 2.6 times the measured."}, "notes": ["BoltzTraP2 interpolated the bands from 2055 irreducible k-points. The sums over the Fermi surface are at 300 K, without spin–orbit coupling. The plasma frequency is Drude's, unscreened. All electrons are taken to have one mean free path λ, which isn't calculated. Correlations that make electrons heavier are left out."], "values": {"plasma_frequency_eV": 3.9, "rms_fermi_velocity_1e5_m_per_s": 4.07, "resistivity_times_mean_free_path_1e-16_ohm_m2": 14.3, "lowest_plasma_frequency_eV": 3.48, "highest_plasma_frequency_eV": 4.63, "resistivity_times_mean_free_path_along_best_axis_1e-16_ohm_m2": 10.2, "resistivity_times_mean_free_path_along_worst_axis_1e-16_ohm_m2": 17.8}, "structure": {"cell": {"a": 7.733, "c": 5.665}, "sites": [["Th", "8h", 0.1582, 0.6582, 0], ["Al", "4a", 0, 0, 0.25]], "relaxed_in": "r²SCAN", "starting_structure": "a calculated one from the Materials Project"}, "ground_state": {"method": "r²SCAN", "program": "dft", "energy_above_hull_meV_per_atom": 0, "magnetic_order": "none"}, "notes_on_the_results": {"notes": ["The plasma frequency is 3.48 eV in the ab plane and 4.63 along c, with a root mean square of 3.90. On their own k-mesh, these sums have 1.00 states per eV and atom at the Fermi level.", "The resistivity times λ is 17.8 × 10⁻¹⁶ Ω m² in the ab plane and 10.2 along c, with a harmonic mean of 14.3."]}, "run_times": {"this_property": ["r²SCAN single point with band energies, 2 runs (6 atoms, 256 k-points): 12 s (bands at 59 k-points) and 16 s (bands at 120 k-points) on 4 vCPUs (AMD EPYC).", "r²SCAN single point with band energies, 7 runs (6 atoms, 256 k-points): from 9 s (bands at 349 k-points) to 27 s (bands at 2,055 k-points) on 16 vCPUs (AMD EPYC), summing to 93 s.", "BoltzTraP2, band interpolation and Boltzmann transport, 5 runs (6 atoms): from 7 s (7 bands, 59 irreducible k-points) to 48 s (8 bands, 2,055 irreducible k-points) on 4 vCPUs (AMD EPYC), summing to 91 s.", "Together these used 33 vCPU-minutes."]}}